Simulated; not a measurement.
{"formula": "ZrCoSb", "space_group": "F-43m", "property": "relaxed structure and ground state", "method": {"name": "optB86b-vdW", "program": "VASP 6.6.1", "in_general": "The crystal is relaxed with density functional theory in VASP, a plane-wave PAW code, using optB86b-vdW, a nonlocal van der Waals functional, with spin. DFT starts from a learned potential's guess (PET-MAD or PET-OMat) where that lies near the starting structure, and from the starting structure too where the guess goes far. A few collinear magnetic orders are tried wherever a moment survives, and the relaxation keeps the starting symmetry unless such an order lowers it. All this is at 0 K, for perfectly ordered crystals, without zero-point energy, spin–orbit coupling or a Hubbard U. VASP gives the energies, forces and stresses, and our own optimiser moves the atoms and the cell, with the stress corrected for the finite cutoff."}, "structure": {"cell": {"a": 6.059}, "sites": [["Zr", "4a", 0, 0, 0], ["Co", "4c", 0.25, 0.25, 0.25], ["Sb", "4b", 0.5, 0.5, 0.5]], "relaxed_in": "optB86b-vdW", "starting_structure": "a calculated one from the Open Quantum Materials Database", "before_relaxation": {"space_group": "F-43m", "cell": {"a": 6.069}, "sites": [["Zr", "4a", 0, 0, 0], ["Co", "4c", 0.25, 0.25, 0.25], ["Sb", "4b", 0.5, 0.5, 0.5]]}}, "values": {"volume_Å3_per_atom": 18.54, "density_g_per_cm3": 8.12, "formation_energy_eV_per_atom": -0.772, "band_gap_eV": 1.07, "least_direct_gap_eV": 1.76, "magnetic_order": "none"}, "notes_on_the_results": {"notes": ["Relaxed ZrCoSb: space group F-43m, 3 atoms in the primitive cell, 18.54 Å³ per atom, 8.12 g/cm³", "Neighbours: Zr has 4 Co at 2.62 Å and 6 Sb at 3.03 Å. Co has 4 Zr at 2.62 Å and 4 Sb at 2.62 Å. Sb has 4 Co at 2.62 Å and 6 Zr at 3.03 Å.", "Formation energy: −0.772 eV per atom, from hcp Zr (space group P6_3/mmc), ferromagnetic hcp Co (space group P6_3/mmc) and rhombohedral Sb (space group R-3m).", "Magnetism: no moments survive from a start with parallel spins.", "Band gap (optB86b-vdW): 1.07 eV, indirect, from L to X. The least direct gap is 1.76 eV, at a point near k = (1, 0.12, 0.02). Here k is in the reciprocal axes of the conventional cell."]}, "run_times": {"this_calculation": ["The learned potential PET-OMat, first guess at the structure, which DFT may not use (3 atoms): 7 s on 4 vCPUs (Intel Xeon).", "VASP, optB86b-vdW single point, 2 runs (3 atoms): 24 s (7×7×7 k-mesh) and 29 s (5×5×5 k-mesh, spin-polarised, light settings) on 16 vCPUs (Intel Xeon).", "The learned potential PET-OMat, finite-difference Hessian to precondition DFT's relaxation (3 atoms): 8 s on 4 vCPUs (Intel Xeon).", "VASP, optB86b-vdW relaxation (3 atoms, 5×5×5 k-mesh, 3 steps): 40 s on 16 vCPUs (Intel Xeon).", "VASP, optB86b-vdW single point with band energies (3 atoms, 6×6×6 k-mesh, bands at 92 k-points): 59 s on 16 vCPUs (Intel Xeon).", "Together these used 42 vCPU-minutes."]}}